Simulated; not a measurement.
{"material": "amorphous Sc₀.₆Zr₀.₄O₁.₇ on monolayer MoS₂", "family": "amorphous insulators on monolayer channels", "design": {"channel": "MoS2", "host": "Sc", "guest": "Zr", "share": 0.4, "nitrogen": 0}, "what": "one periodic stack of amorphous Sc₀.₆Zr₀.₄O₁.₇ and monolayer MoS₂, with two interfaces", "formula": "Mo12Sc26Zr17H8O77S24", "method": "A stack is periodic, with one perfect trigonal prismatic sheet of 12 formula units between the two faces of a film of the insulator. The film was melted and quenched alone by the learned potential PET-MAD, with every mass set to 25 u, and four hydrogens on each face, which extra anions balance (two H₂O in an oxide). Restraints kept it within 21 Å, the anions apart, and each hydrogen on an anion near its face. That potential, with D3's dispersion, laid the sheet on the film and set the stack's height. Then r²SCAN+rVV10 relaxed its atoms for up to about eight steps at Γ, and r²SCAN at one other k-point lined up the sheet and the film's middle by the potentials at their atoms. The insulator's edges are medians over 6 cells of the glass alone, which PET-MAD quenched and r²SCAN relaxed. They are from PBE0 with 1/ε∞ of exact exchange, in one snapshot of PET-MAD's zero-point and 300 K vibrations. The sheet is cut from the 2H crystal, as r²SCAN+rVV10 relaxes that. Its edges are the free sheet's in HSE06, each moved as spin–orbit coupling moves r²SCAN's. The code is our DFT code, but for the crystal, the spin–orbit shifts and the glass's ε∞, which are VASP's.", "check_against_measurements": {"summary": "This method failed its check, against 20 barriers for holes by photoemission on MoS₂ and WS₂ of one or more layers. A change of insulator was 1.31 eV off (root mean square), where 0.5 was allowed and predicting no change gives 1.28. The values were 1.0 eV off, and the worst, one each of TiO₂ and ZnO, 2.5 eV. Three changes of channel on silica were 0.95 eV off, against 0.57. Six conduction edges by internal photoemission were from 0.4 eV too low to 1.4 eV too high. These figures are from before hydrogen was tethered to the anions in the melt. The channel's gap, which the barrier for electrons subtracts, is unchecked, as are the density, the permittivity and the bonds.", "properties": {}}, "caveats": ["The barriers rest on the dipoles of the film's faces, which the potential and the assumed amount of hydrogen set, and the standard errors leave that out. The potential feels no long-range field, and nothing keeps a film unpolarised. So a stack's barriers are for the film's middle, between faces whose own can differ by 2 eV. An insulator that is grown on a sheet may meet it quite differently, and its screening of the sheet's gap isn't included.", "A stack has a gap if r²SCAN gives it over 0.3 eV at its one k-point. The others are averaged in, and the mean is unsound if they are the majority.", "By our own rule, a cell is partly crystallised if its cations' strongest Bragg peak is over half a perfect crystal's. Glassy ones have 0.15 to 0.4 of it, and some lie between.", "The hybrid's gaps of these glasses can miss those of real films by about 2 eV either way. Silica's is 9.9 eV against a measured 8.9 (Afanas'ev and Stesmans, 2000).", "The quick quench leaves defects in some films, such as molecules of water, or silicon with under four anions."], "this_stack": {"electron_barrier_ev": 2.772, "hole_barrier_ev": 0.775, "r2scan_gap_at_one_k_point_ev": 1.87}, "mean_of_all_stacks": {"electron_barrier_ev": 2.392, "hole_barrier_ev": 1.156, "percent_with_a_gap": 100.0}, "partly_crystallised": false, "strongest_bragg_peak_of_the_cations": 0.268, "closest_pair_across_without_hydrogen": {"atoms": "S–O", "angstrom": 2.84}, "hydrogens_on_no_anion": 0, "oxygens_with_two_or_more_hydrogens": 0, "quench_ps": 14.7, "structure_from_learned_potential": {"lattice_angstrom": [[11.0, 0.0, 0.0], [-5.5, 9.526, 0.0], [0.0, 0.0, 23.497]], "sites_fractional": [["Mo", 0.1605, 0.6543, 0.0751], ["S", 0.8274, 0.3216, 0.0087], ["S", 0.8269, 0.321, 0.1414], ["Mo", 0.3275, 0.9869, 0.0742], ["S", 0.9939, 0.6539, 0.0085], ["S", 0.9943, 0.6567, 0.1402], ["Mo", 0.1608, 0.1548, 0.0757], ["S", 0.825, 0.82, 0.0091], ["S", 0.827, 0.8211, 0.1404], ["Mo", 0.3264, 0.4873, 0.0769], ["S", 0.9943, 0.1554, 0.0093], ["S", 0.9927, 0.1559, 0.1409], ["Mo", 0.4925, 0.8203, 0.0757], ["S", 0.1616, 0.4877, 0.0102], ["S", 0.1587, 0.4881, 0.1419], ["Mo", 0.493, 0.3207, 0.0763], ["S", 0.1611, 0.9891, 0.0085], ["S", 0.1625, 0.987, 0.1404], ["Mo", 0.6586, 0.6526, 0.0761], ["S", 0.3277, 0.322, 0.0103], ["S", 0.3263, 0.3202, 0.1427], ["Mo", 0.8266, 0.9885, 0.0749], ["S", 0.4922, 0.6527, 0.0111], ["S", 0.4933, 0.6548, 0.143], ["Mo", 0.6604, 0.1545, 0.0749], ["S", 0.3273, 0.82, 0.0085], ["S", 0.3262, 0.8219, 0.1412], ["Mo", 0.8268, 0.4876, 0.0752], ["S", 0.4938, 0.1558, 0.009], ["S", 0.493, 0.1515, 0.1409], ["Mo", 0.9944, 0.8213, 0.0742], ["S", 0.6583, 0.4868, 0.0098], ["S", 0.6605, 0.4873, 0.1422], ["Mo", 0.9936, 0.3221, 0.0753], ["S", 0.6594, 0.9871, 0.0089], ["S", 0.6598, 0.9881, 0.1412], ["Sc", 0.0486, 0.5416, 0.8114], ["O", 0.7652, 0.676, 0.5927], ["Zr", 0.0063, 0.2536, 0.633], ["Zr", 0.2396, 0.9764, 0.6568], ["O", 0.668, 0.9838, 0.7454], ["O", 0.8695, 0.5636, 0.8257], ["O", 0.98, 0.1085, 0.4891], ["O", 0.6626, 0.0114, 0.4628], ["O", 0.742, 0.5062, 0.4728], ["Zr", 0.566, 0.6468, 0.6089], ["Sc", 0.6929, 0.9009, 0.3986], ["O", 0.1546, 0.3092, 0.4185], ["O", 0.9937, 0.615, 0.728], ["O", 0.8931, 0.3407, 0.79], ["Zr", 0.813, 0.1261, 0.5196], ["Sc", 0.7594, 0.4093, 0.7594], ["O", 0.2076, 0.092, 0.4667], ["Sc", 0.6445, 0.2274, 0.6536], ["O", 0.9262, 0.6341, 0.379], ["O", 0.5323, 0.9967, 0.356], ["O", 0.6804, 0.167, 0.5689], ["Sc", 0.3736, 0.7841, 0.3487], ["Zr", 0.1589, 0.3696, 0.3368], ["Zr", 0.8498, 0.1482, 0.756], ["Sc", 0.1329, 0.1296, 0.7633], ["O", 0.9854, 0.108, 0.6972], ["O", 0.9473, 0.5149, 0.2584], ["Zr", 0.1453, 0.8305, 0.4512], ["O", 0.128, 0.7743, 0.8246], ["O", 0.4213, 0.8793, 0.8337], ["O", 0.4368, 0.4572, 0.4003], ["O", 0.2434, 0.5342, 0.5079], ["Sc", 0.0562, 0.0866, 0.4113], ["Zr", 0.8938, 0.6274, 0.6432], ["O", 0.1841, 0.5578, 0.8755], ["Sc", 0.1575, 0.3224, 0.5075], ["O", 0.3703, 0.3728, 0.5102], ["O", 0.3652, 0.1217, 0.272], ["O", 0.5023, 0.6571, 0.885], ["O", 0.0281, 0.456, 0.3587], ["O", 0.6496, 0.5485, 0.3151], ["O", 0.756, 0.4424, 0.6766], ["O", 0.6102, 0.4585, 0.786], ["Sc", 0.6105, 0.1596, 0.4153], ["O", 0.9857, 0.7766, 0.2837], ["O", 0.8148, 0.785, 0.8178], ["O", 0.8796, 0.494, 0.577], ["O", 0.3268, 0.1757, 0.6789], ["O", 0.7452, 0.8493, 0.3152], ["Sc", 0.5154, 0.8886, 0.686], ["O", 0.6508, 0.8358, 0.6445], ["O", 0.3166, 0.1305, 0.8052], ["Sc", 0.078, 0.0205, 0.5447], ["O", 0.8061, 0.2932, 0.4736], ["O", 0.1222, 0.9421, 0.739], ["O", 0.281, 0.3358, 0.7518], ["Sc", 0.865, 0.9149, 0.6533], ["O", 0.4622, 0.0125, 0.6343], ["Sc", 0.832, 0.3168, 0.2915], ["O", 0.0017, 0.2799, 0.279], ["O", 0.483, 0.6686, 0.7651], ["O", 0.1505, 0.2167, 0.5845], ["O", 0.378, 0.6935, 0.6603], ["Zr", 0.3429, 0.5091, 0.7046], ["Sc", 0.4214, 0.5723, 0.4682], ["O", 0.7497, 0.3197, 0.368], ["O", 0.2965, 0.5779, 0.3202], ["Zr", 0.5099, 0.0444, 0.2749], ["O", 0.5484, 0.5493, 0.6887], ["O", 0.1214, 0.1496, 0.3278], ["Sc", 0.0776, 0.6678, 0.3173], ["O", 0.8344, 0.7394, 0.7061], ["Zr", 0.8878, 0.0647, 0.2916], ["O", 0.9714, 0.104, 0.8061], ["Sc", 0.7806, 0.6956, 0.4975], ["O", 0.2621, 0.859, 0.2925], ["O", 0.6313, 0.2624, 0.2647], ["O", 0.1104, 0.6998, 0.6194], ["O", 0.3158, 0.8928, 0.496], ["O", 0.4837, 0.8375, 0.2652], ["O", 0.872, 0.0464, 0.5893], ["O", 0.0365, 0.9095, 0.6243], ["O", 0.3628, 0.3908, 0.2884], ["O", 0.5832, 0.6748, 0.5204], ["O", 0.5871, 0.2205, 0.737], ["O", 0.8297, 0.2259, 0.6746], ["Sc", 0.4458, 0.2859, 0.7529], ["O", 0.3094, 0.8685, 0.7166], ["Sc", 0.4877, 0.5851, 0.3362], ["Sc", 0.5131, 0.3206, 0.308], ["O", 0.4942, 0.7268, 0.3979], ["O", 0.2051, 0.7413, 0.3904], ["Zr", 0.909, 0.4684, 0.4206], ["O", 0.7315, 0.1008, 0.2701], ["O", 0.8741, 0.0794, 0.376], ["O", 0.9957, 0.3304, 0.5534], ["O", 0.1348, 0.4447, 0.667], ["O", 0.3722, 0.4673, 0.6175], ["O", 0.0428, 0.6159, 0.4807], ["Zr", 0.382, 0.6858, 0.8331], ["O", 0.2239, 0.5862, 0.7672], ["Zr", 0.2956, 0.9379, 0.7959], ["Sc", 0.0892, 0.558, 0.5517], ["Sc", 0.6532, 0.6481, 0.76], ["O", 0.7772, 0.7802, 0.4197], ["O", 0.5214, 0.2024, 0.4855], ["Zr", 0.8236, 0.7214, 0.3397], ["Zr", 0.704, 0.3611, 0.5332], ["O", 0.0092, 0.9997, 0.2424], ["O", 0.4682, 0.2108, 0.3778], ["Sc", 0.1816, 0.6522, 0.6897], ["Sc", 0.4456, 0.0449, 0.5465], ["Sc", 0.9678, 0.7633, 0.7753], ["O", 0.0894, 0.9238, 0.3789], ["Zr", 0.1621, 0.9858, 0.2975], ["O", 0.2814, 0.0636, 0.5754], ["O", 0.9879, 0.8339, 0.5021], ["Sc", 0.3902, 0.2638, 0.4447], ["O", 0.5573, 0.3118, 0.5944], ["Sc", 0.3604, 0.2866, 0.5953], ["H", 0.9575, 0.9135, 0.2211], ["H", 0.3456, 0.3898, 0.248], ["H", 0.4205, 0.7773, 0.2361], ["H", 0.9118, 0.5527, 0.2303], ["H", 0.1742, 0.5382, 0.9159], ["H", 0.8373, 0.8813, 0.8243], ["H", 0.5634, 0.6359, 0.9062], ["H", 0.8186, 0.565, 0.8586]]}, "structure_after_r2scan": {"lattice_angstrom": [[11.0, 0.0, 0.0], [-5.5, 9.526, 0.0], [0.0, 0.0, 23.497]], "sites_fractional": [["Mo", 0.1517, 0.6201, 0.0719], ["S", 0.8171, 0.2863, 0.0059], ["S", 0.8189, 0.2872, 0.1393], ["Mo", 0.3184, 0.9525, 0.0724], ["S", 0.9842, 0.6193, 0.0052], ["S", 0.9861, 0.6225, 0.1373], ["Mo", 0.1514, 0.1201, 0.0731], ["S", 0.8162, 0.7852, 0.0058], ["S", 0.8195, 0.7874, 0.1386], ["Mo", 0.3185, 0.4527, 0.0742], ["S", 0.9856, 0.1204, 0.0057], ["S", 0.9835, 0.1222, 0.1381], ["Mo", 0.4853, 0.7858, 0.0728], ["S", 0.1533, 0.4528, 0.0068], ["S", 0.1499, 0.4536, 0.1394], ["Mo", 0.485, 0.2857, 0.0747], ["S", 0.1529, 0.9551, 0.0057], ["S", 0.1521, 0.9523, 0.1386], ["Mo", 0.6511, 0.619, 0.0735], ["S", 0.3198, 0.2869, 0.0076], ["S", 0.317, 0.2853, 0.1408], ["Mo", 0.8182, 0.9536, 0.072], ["S", 0.4839, 0.6173, 0.0077], ["S", 0.4853, 0.6202, 0.1406], ["Mo", 0.6522, 0.1192, 0.073], ["S", 0.3196, 0.7866, 0.0056], ["S", 0.3171, 0.785, 0.1386], ["Mo", 0.8179, 0.4532, 0.0727], ["S", 0.4857, 0.1209, 0.0071], ["S", 0.485, 0.1158, 0.1402], ["Mo", 0.9854, 0.7875, 0.0714], ["S", 0.6494, 0.4516, 0.0071], ["S", 0.6529, 0.4537, 0.1404], ["Mo", 0.9842, 0.2871, 0.0721], ["S", 0.6509, 0.9526, 0.0058], ["S", 0.6526, 0.9524, 0.1391], ["Sc", 0.0547, 0.5546, 0.812], ["O", 0.766, 0.6867, 0.5937], ["Zr", 0.0104, 0.2652, 0.6336], ["Zr", 0.2426, 0.9869, 0.6577], ["O", 0.6744, 0.9942, 0.7462], ["O", 0.8735, 0.5743, 0.8269], ["O", 0.9767, 0.113, 0.4897], ["O", 0.6634, 0.0202, 0.4639], ["O", 0.741, 0.5155, 0.4731], ["Zr", 0.5651, 0.6578, 0.6099], ["Sc", 0.6921, 0.9101, 0.3994], ["O", 0.1513, 0.3165, 0.4184], ["O", 0.9989, 0.6273, 0.7298], ["O", 0.9, 0.3535, 0.791], ["Zr", 0.8145, 0.1358, 0.5212], ["Sc", 0.7635, 0.4196, 0.7608], ["O", 0.208, 0.1121, 0.4691], ["Sc", 0.6503, 0.2417, 0.6541], ["O", 0.93, 0.6443, 0.3806], ["O", 0.5357, 0.0015, 0.3569], ["O", 0.6817, 0.1777, 0.5698], ["Sc", 0.3743, 0.7885, 0.3487], ["Zr", 0.157, 0.3742, 0.3367], ["Zr", 0.8553, 0.1596, 0.7571], ["Sc", 0.1392, 0.1423, 0.7633], ["O", 0.9905, 0.1211, 0.698], ["O", 0.9393, 0.5201, 0.2587], ["Zr", 0.1423, 0.8284, 0.4515], ["O", 0.1326, 0.786, 0.8261], ["O", 0.4274, 0.8969, 0.833], ["O", 0.4373, 0.4629, 0.4019], ["O", 0.2442, 0.5413, 0.5095], ["Sc", 0.0549, 0.0927, 0.4126], ["Zr", 0.8961, 0.6396, 0.6438], ["O", 0.1953, 0.5726, 0.8764], ["Sc", 0.159, 0.3284, 0.5075], ["O", 0.3739, 0.385, 0.5115], ["O", 0.3667, 0.1272, 0.2725], ["O", 0.5335, 0.7107, 0.8876], ["O", 0.0247, 0.4605, 0.357], ["O", 0.6503, 0.5544, 0.3167], ["O", 0.7591, 0.4561, 0.6785], ["O", 0.6157, 0.4712, 0.7871], ["Sc", 0.6102, 0.1655, 0.4165], ["O", 0.9862, 0.7835, 0.2853], ["O", 0.8152, 0.792, 0.8214], ["O", 0.8798, 0.5026, 0.5783], ["O", 0.3274, 0.186, 0.6803], ["O", 0.748, 0.8566, 0.3146], ["Sc", 0.5201, 0.9018, 0.6869], ["O", 0.6541, 0.8473, 0.6458], ["O", 0.3205, 0.1441, 0.8058], ["Sc", 0.0819, 0.0287, 0.5451], ["O", 0.8058, 0.3011, 0.4737], ["O", 0.1261, 0.9521, 0.7402], ["O", 0.2855, 0.3489, 0.7528], ["Sc", 0.8676, 0.9275, 0.6546], ["O", 0.4651, 0.0242, 0.6351], ["Sc", 0.8326, 0.3212, 0.2919], ["O", 0.0018, 0.2847, 0.2775], ["O", 0.4872, 0.6785, 0.768], ["O", 0.1522, 0.226, 0.5848], ["O", 0.3837, 0.706, 0.6613], ["Zr", 0.3454, 0.5219, 0.7063], ["Sc", 0.4221, 0.5801, 0.4696], ["O", 0.7465, 0.3268, 0.3679], ["O", 0.2969, 0.5834, 0.3193], ["Zr", 0.5115, 0.0501, 0.2761], ["O", 0.5515, 0.5624, 0.6899], ["O", 0.118, 0.1533, 0.328], ["Sc", 0.0777, 0.6725, 0.317], ["O", 0.8392, 0.7523, 0.7079], ["Zr", 0.8884, 0.0682, 0.2911], ["O", 0.9759, 0.1134, 0.8068], ["Sc", 0.7811, 0.7054, 0.499], ["O", 0.262, 0.8627, 0.2931], ["O", 0.6322, 0.2679, 0.264], ["O", 0.1116, 0.7098, 0.6201], ["O", 0.3136, 0.9014, 0.4965], ["O", 0.4827, 0.8454, 0.2621], ["O", 0.8731, 0.0588, 0.5914], ["O", 0.0388, 0.9197, 0.6252], ["O", 0.3628, 0.3921, 0.2905], ["O", 0.5848, 0.6862, 0.5214], ["O", 0.5904, 0.2321, 0.7374], ["O", 0.8346, 0.2393, 0.676], ["Sc", 0.4506, 0.3002, 0.7535], ["O", 0.3134, 0.8801, 0.7172], ["Sc", 0.4865, 0.5882, 0.3372], ["Sc", 0.5174, 0.3266, 0.3098], ["O", 0.4959, 0.7322, 0.3974], ["O", 0.2053, 0.7419, 0.3904], ["Zr", 0.9072, 0.4735, 0.4202], ["O", 0.7316, 0.1047, 0.269], ["O", 0.8733, 0.0875, 0.375], ["O", 0.9965, 0.3386, 0.5534], ["O", 0.138, 0.4585, 0.6665], ["O", 0.3737, 0.4761, 0.6197], ["O", 0.0413, 0.6174, 0.4812], ["Zr", 0.392, 0.7058, 0.835], ["O", 0.2296, 0.5998, 0.7676], ["Zr", 0.2983, 0.9512, 0.7962], ["Sc", 0.0896, 0.5636, 0.5534], ["Sc", 0.6577, 0.66, 0.7602], ["O", 0.7809, 0.7921, 0.4203], ["O", 0.523, 0.2109, 0.4867], ["Zr", 0.823, 0.7276, 0.3414], ["Zr", 0.7054, 0.3708, 0.5335], ["O", 0.0108, 0.0017, 0.2409], ["O", 0.4662, 0.2135, 0.3789], ["Sc", 0.1851, 0.664, 0.6902], ["Sc", 0.447, 0.0532, 0.5475], ["Sc", 0.9714, 0.7741, 0.7772], ["O", 0.099, 0.9343, 0.381], ["Zr", 0.1647, 0.9937, 0.2991], ["O", 0.2846, 0.075, 0.5763], ["O", 0.9902, 0.8416, 0.502], ["Sc", 0.394, 0.2743, 0.4462], ["O", 0.5608, 0.3239, 0.5954], ["Sc", 0.3625, 0.2967, 0.5966], ["H", 0.9582, 0.9064, 0.2267], ["H", 0.3422, 0.3854, 0.2503], ["H", 0.4046, 0.7823, 0.2385], ["H", 0.896, 0.5593, 0.2351], ["H", 0.1798, 0.5438, 0.9158], ["H", 0.8413, 0.89, 0.8261], ["H", 0.6218, 0.7135, 0.8885], ["H", 0.8206, 0.5814, 0.858]]}, "definitions": "The barrier for holes is the channel's valence edge less the insulator's, and that for electrons is the insulator's conduction edge less the channel's. By our own rule, the glass's valence edge passes over one filled level for every 20 anions, which in oxides usually puts it 0.2 to 0.7 eV under the highest, and with nitrogen can put it further. Its conduction edge passes over up to as many empty levels that are spread over fewer than ten atoms.", "run_times": ["r²SCAN and HSE06 on the channel in our DFT code, 2 runs (3 to 12 atoms): 8 to 30 s each on 16 vCPUs (AMD EPYC, Intel Xeon).", "melt, quench and vibrations of the glass with PET-MAD, 6 runs (108 atoms): 1,836 to 2,384 s each on 4 vCPUs (AMD EPYC).", "r²SCAN relaxation of the glass in our DFT code, 6 runs (108 atoms): 117 to 609 s each on 16 vCPUs (AMD EPYC, Intel Xeon).", "levels of the glass in our DFT code, once with HSE06 and twice with dielectric-dependent PBE0, 6 runs (108 atoms): 247 to 283 s each on 16 vCPUs (AMD EPYC).", "melt and quench of the film with PET-MAD, 16 runs (128 atoms): 1,323 to 2,330 s each on 4 vCPUs (AMD EPYC).", "relaxation of the sheet on the film with PET-MAD and D3, 16 runs (164 atoms): 304 to 668 s each on 4 vCPUs (AMD EPYC).", "r²SCAN+rVV10 relaxation of the stack in our DFT code, 16 runs (164 atoms): 57 to 151 s each on 16 vCPUs (AMD EPYC, Intel Xeon)."]}